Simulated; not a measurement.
{"material": "amorphous SiO₂/largely crystalline HfO₂ with an oxide layer of 75% Ce and 25% Al", "family": "dipole layers between amorphous silica and largely crystalline hafnia", "design": {"dopant": "Al", "codopant": "Ce", "share": 75}, "added_cations_1e14_per_cm2": {"Al": 1.81, "Ce": 5.44}, "method": "Learned potentials made this structure. NEP89 quenched the two films, and PET-MAD relaxed them, and then, with every mass set to 25 u, melted the middle of the stack at 5000 K, held it at 3200 K for 4.5 ps, cooled it to 1400 K in 9 ps and then to 100 K, and relaxed it. r²SCAN at 500 eV (PAW, Γ point, dipole correction) then relaxed it for up to 12 steps, towards 0.12 eV/Å. Atoms tagged 0 stayed where the potentials put them, and those tagged 2 moved as one body. The undoped stacks' and crystalline oxides' values were calculated beforehand in the DFT code, with the same PAW files. A threshold shift is the vacuum step of a blank, which is the same stack with a layer of HfO₂, less this stack's.", "check_against_measurements": "This method missed its check: for six elements, differences between mean shifts were 0.32 V off, where 0.25 was allowed and predicting no change gives 0.44. That supports a large change's direction, and not its size. The other quantities are unchecked. Measured with Al alone, in other stacks: +40 mV for each 10¹⁴/cm² (Suarez-Segovia et al., IEEE Electron Device Letters), and +0.12 V for 0.56 nm of its oxide (Zheng et al., IEEE Transactions on Electron Devices, 2022). No measured shift was compared for Ce.", "limits": "There is no silicon channel, gate metal or fixed charge, and the layer was put at the interface by hand. The potentials have no explicit long-range electrostatics. PET-MAD's energies favour large dipoles more than r²SCAN's do, so it probably exaggerates differences between layers. The slab's free faces can set its gap. The melt's height is fixed by an assumed volume for each oxide, which the added thickness mostly repeats.", "note": "This is one small glass. Its step scatters from glass to glass by 0.6 to 1.2 V, depending on the layer, so only the mean of many is a prediction. A state's shares are as the DFT code divides it among the atoms, and another division would give other shares.", "zero_of_the_shifts": "The blank only adds HfO₂ to HfO₂, which should shift nothing, yet its vacuum step lies 0.26 ± 0.05 V from that of the stack with no layer, for an unknown cause. So the zero of these shifts is unsure by about that much, and those from the blank were mostly more negative than the measured ones.", "threshold_shift_of_all_cells_V": {"mean": -0.369, "standard_error": 0.062, "cells": 121, "mean_from_the_stack_with_no_layer": -0.102}, "r2SCAN": {"vacuum_step_hafnia_less_silica_eV": 0.212, "slab_gap_eV": 0.382, "highest_filled_state_shares": {"O": 0.94, "Si": 0.0, "Hf": 0.04, "Ce": 0.01, "Al": 0.0}, "lowest_empty_state_shares": {"O": 0.04, "Si": 0.0, "Hf": 0.0, "Ce": 0.96, "Al": 0.0}, "threshold_shift_V": -1.178, "largest_force_left_eV_per_angstrom": 0.084, "dopants": {"Al": {"effective_coordination_number": 3.99, "oxygen_bond_angstrom": 1.756, "share_of_its_oxygens_on_Si": 0.38, "share_of_its_oxygens_on_Hf": 0.25}, "Ce": {"effective_coordination_number": 4.5, "oxygen_bond_angstrom": 2.204, "share_of_its_oxygens_on_Si": 0.52, "share_of_its_oxygens_on_Hf": 0.48}}, "Si_O_Si_bridges": 39, "oxygens_on_one_Si": 18, "O_O_bonds": 0}, "HSE06_on_that_structure": {"vacuum_step_hafnia_less_silica_eV": 0.272, "slab_gap_eV": 1.737}, "structure_from_the_learned_potentials": {"cell_angstrom": [10.5, 10.5, 29.0], "elements": "O Si Si Si O O O Si O O O O O O O Si O O Si Si O O Si O O Si O O Si O Si O Si O Si O O O Si O O O O O Si Si O O O Si O O O O Si O O Si O O O O O Si O Si O Si Si Si O O O O Hf O O O Hf Hf O Hf O Hf Hf O O Hf O O O O Hf O O O O Hf Hf O O O Hf O O Hf O O O O Hf O Hf Hf O O Hf Hf Hf O O O O O O O O O Hf O O Hf Hf Hf Hf O O O O Hf O O O O Ce O O Ce O O O O O Ce O O O O O O O Al O Ce Ce Al Ce", "tags": "00010101100101010011101101110001011110000001000010010101011110101100010112121211111222221212111212222222112122211212121121221211112122121122211111111111111111111111111", "positions_angstrom": [[7.743, 0.365, 5.45], [9.655, 6.299, 8.069], [7.18, 1.645, 6.325], [8.272, 5.718, 10.79], [1.966, 5.513, 5.652], [2.643, 4.242, 9.456], [10.245, 7.582, 7.284], [3.004, 8.12, 9.457], [0.629, 5.047, 10.882], [6.762, 8.245, 5.256], [7.498, 1.3, 7.903], [0.245, 10.228, 10.434], [8.402, 5.485, 7.418], [2.42, 1.329, 10.701], [0.429, 5.288, 7.991], [7.263, 8.801, 16.401], [3.124, 0.401, 6.677], [3.268, 7.054, 7.415], [5.855, 4.447, 11.67], [10.322, 3.772, 11.494], [3.829, 10.433, 15.936], [9.973, 4.476, 5.699], [2.065, 5.46, 10.356], [4.722, 2.21, 13.68], [5.882, 6.712, 7.243], [3.682, 6.0, 13.036], [8.832, 9.503, 12.329], [7.16, 10.213, 10.033], [1.796, 0.036, 7.547], [5.55, 1.588, 6.126], [4.544, 6.226, 8.001], [1.812, 7.001, 9.758], [3.195, 3.532, 8.093], [9.093, 6.594, 9.58], [6.667, 4.469, 15.636], [9.138, 1.711, 16.266], [8.908, 0.302, 19.635], [1.057, 1.199, 8.441], [6.973, 10.341, 8.452], [4.412, 6.795, 5.116], [4.245, 4.676, 7.619], [9.366, 8.758, 5.265], [4.045, 2.17, 8.202], [2.976, 5.643, 11.646], [7.913, 9.271, 5.845], [8.308, 4.665, 6.021], [7.144, 5.593, 5.218], [2.264, 9.379, 8.592], [8.85, 4.234, 10.999], [2.872, 6.86, 5.837], [5.365, 10.351, 8.094], [4.366, 7.065, 9.408], [7.734, 9.245, 7.494], [3.388, 8.9, 10.841], [6.051, 6.814, 5.631], [0.082, 2.391, 10.693], [7.751, 3.126, 5.995], [6.344, 2.389, 13.525], [6.226, 8.889, 12.397], [1.426, 8.425, 12.572], [5.237, 5.584, 12.712], [1.903, 3.441, 7.081], [8.514, 6.746, 12.013], [0.908, 4.65, 6.558], [0.117, 3.764, 13.079], [2.998, 8.808, 12.45], [0.64, 10.018, 6.576], [0.274, 8.526, 6.084], [4.538, 0.976, 7.244], [0.921, 1.149, 10.088], [1.712, 7.989, 5.447], [5.076, 4.628, 15.731], [7.378, 4.171, 17.062], [2.194, 5.79, 22.062], [2.092, 2.168, 19.451], [10.167, 2.295, 21.856], [3.424, 10.273, 12.966], [2.194, 9.291, 22.065], [5.317, 2.26, 19.63], [4.001, 5.619, 19.844], [7.365, 7.783, 17.669], [0.239, 5.682, 19.664], [2.076, 8.999, 18.82], [3.66, 9.29, 23.462], [6.324, 0.547, 22.361], [7.44, 2.298, 22.063], [4.912, 5.796, 21.878], [6.324, 7.545, 22.361], [0.738, 7.516, 20.328], [4.955, 0.544, 23.835], [3.192, 7.664, 16.539], [7.77, 4.047, 23.879], [9.305, 2.326, 19.866], [6.013, 4.233, 20.196], [10.155, 6.571, 18.021], [7.437, 9.296, 22.066], [2.266, 1.338, 17.649], [3.66, 2.289, 23.463], [8.917, 2.295, 23.443], [10.209, 7.545, 23.81], [7.769, 0.548, 23.878], [10.165, 5.794, 21.856], [3.659, 5.79, 23.46], [4.912, 9.295, 21.879], [2.223, 5.948, 18.551], [7.201, 9.327, 19.28], [2.512, 7.539, 23.879], [6.206, 0.421, 20.257], [2.512, 4.04, 23.878], [4.955, 7.541, 23.836], [1.08, 0.54, 22.344], [2.998, 5.285, 14.285], [10.454, 9.366, 19.647], [1.08, 4.04, 22.341], [3.652, 0.939, 19.927], [2.512, 0.54, 23.884], [1.276, 7.601, 17.439], [8.917, 5.794, 23.443], [3.511, 5.603, 16.551], [0.094, 2.292, 18.392], [10.21, 4.042, 23.811], [8.811, 8.267, 19.685], [10.208, 0.545, 23.811], [4.955, 4.044, 23.837], [6.42, 7.522, 20.191], [4.913, 2.297, 21.88], [3.601, 3.535, 19.566], [4.987, 9.19, 18.358], [3.737, 9.314, 19.875], [1.241, 6.044, 15.978], [2.195, 2.289, 22.065], [0.379, 0.985, 16.822], [1.079, 7.541, 22.341], [8.916, 9.294, 23.443], [7.357, 1.95, 17.059], [7.439, 5.795, 22.064], [5.301, 2.023, 17.578], [1.018, 3.866, 20.258], [7.77, 7.544, 23.878], [6.324, 4.046, 22.362], [10.165, 9.295, 21.856], [7.492, 2.334, 18.987], [0.942, 0.64, 20.296], [3.808, 7.619, 13.231], [3.605, 1.906, 15.947], [4.886, 3.314, 11.064], [6.685, 5.368, 10.575], [4.225, 1.24, 11.663], [8.222, 8.554, 15.137], [7.302, 10.256, 17.219], [7.352, 5.636, 14.79], [8.971, 4.54, 19.658], [5.798, 8.495, 15.71], [0.927, 4.191, 15.06], [4.927, 5.846, 18.13], [0.134, 9.512, 17.407], [2.567, 3.842, 16.552], [3.596, 7.436, 20.407], [6.844, 2.797, 15.058], [6.761, 1.086, 12.654], [1.312, 1.947, 15.275], [7.303, 10.14, 11.796], [6.858, 3.674, 12.694], [10.197, 8.415, 11.361], [7.313, 5.881, 18.946], [4.394, 8.959, 16.684], [6.952, 7.504, 13.682]]}, "structure_after_r2SCAN": {"cell_angstrom": [10.5, 10.5, 29.0], "elements": "O Si Si Si O O O Si O O O O O O O Si O O Si Si O O Si O O Si O O Si O Si O Si O Si O O O Si O O O O O Si Si O O O Si O O O O Si O O Si O O O O O Si O Si O Si Si Si O O O O Hf O O O Hf Hf O Hf O Hf Hf O O Hf O O O O Hf O O O O Hf Hf O O O Hf O O Hf O O O O Hf O Hf Hf O O Hf Hf Hf O O O O O O O O O Hf O O Hf Hf Hf Hf O O O O Hf O O O O Ce O O Ce O O O O O Ce O O O O O O O Al O Ce Ce Al Ce", "tags": "00010101100101010011101101110001011110000001000010010101011110101100010112121211111222221212111212222222112122211212121121221211112122121122211111111111111111111111111", "positions_angstrom": [[7.743, 0.365, 5.45], [9.655, 6.299, 8.069], [7.18, 1.645, 6.325], [8.293, 5.696, 10.746], [1.966, 5.513, 5.652], [2.632, 4.238, 9.446], [10.245, 7.582, 7.284], [2.992, 8.117, 9.469], [0.619, 5.031, 10.871], [6.762, 8.245, 5.256], [7.498, 1.3, 7.903], [0.283, 10.185, 10.418], [8.402, 5.485, 7.418], [2.414, 1.323, 10.702], [0.429, 5.288, 7.991], [7.426, 8.542, 16.328], [3.124, 0.401, 6.677], [3.268, 7.054, 7.415], [5.879, 4.417, 11.592], [10.308, 3.731, 11.439], [3.961, 10.038, 15.807], [9.973, 4.476, 5.699], [2.053, 5.451, 10.349], [4.783, 2.169, 13.582], [5.882, 6.712, 7.243], [3.722, 5.936, 13.006], [8.877, 9.496, 12.282], [7.156, 10.167, 10.018], [1.796, 0.036, 7.547], [5.55, 1.588, 6.126], [4.544, 6.226, 8.001], [1.802, 6.995, 9.754], [3.195, 3.532, 8.093], [9.096, 6.603, 9.562], [6.885, 4.292, 15.538], [9.24, 1.342, 16.111], [9.058, -0.07, 19.536], [1.057, 1.199, 8.441], [6.973, 10.341, 8.452], [4.412, 6.795, 5.116], [4.245, 4.676, 7.619], [9.366, 8.758, 5.265], [4.045, 2.17, 8.202], [2.983, 5.637, 11.617], [7.913, 9.271, 5.845], [8.308, 4.665, 6.021], [7.144, 5.593, 5.218], [2.264, 9.379, 8.592], [8.851, 4.2, 10.91], [2.872, 6.86, 5.837], [5.365, 10.351, 8.094], [4.36, 7.071, 9.402], [7.734, 9.245, 7.494], [3.372, 8.88, 10.856], [6.051, 6.814, 5.631], [0.056, 2.364, 10.617], [7.751, 3.126, 5.995], [6.408, 2.322, 13.42], [6.287, 8.75, 12.378], [1.464, 8.451, 12.642], [5.28, 5.547, 12.644], [1.903, 3.441, 7.081], [8.576, 6.683, 11.986], [0.908, 4.65, 6.558], [0.111, 3.64, 13.005], [3.042, 8.778, 12.481], [0.64, 10.018, 6.576], [0.274, 8.526, 6.084], [4.538, 0.976, 7.244], [0.922, 1.12, 10.081], [1.712, 7.989, 5.447], [5.311, 4.566, 15.57], [7.554, 3.917, 16.965], [2.361, 5.414, 21.948], [2.25, 1.785, 19.334], [10.334, 1.918, 21.741], [3.505, 10.251, 12.962], [2.362, 8.914, 21.951], [5.474, 1.899, 19.519], [4.197, 5.235, 19.763], [7.545, 7.5, 17.561], [0.455, 5.308, 19.553], [2.222, 8.65, 18.723], [3.828, 8.913, 23.348], [6.492, 0.17, 22.246], [7.607, 1.921, 21.949], [5.079, 5.419, 21.764], [6.492, 7.168, 22.246], [0.909, 7.145, 20.209], [5.122, 0.167, 23.721], [3.336, 7.329, 16.452], [7.938, 3.67, 23.765], [9.471, 1.963, 19.766], [6.175, 3.869, 20.079], [10.308, 6.216, 17.949], [7.604, 8.919, 21.951], [2.384, 0.971, 17.508], [3.827, 1.912, 23.348], [9.084, 1.918, 23.329], [10.377, 7.168, 23.696], [7.936, 0.171, 23.764], [10.333, 5.417, 21.741], [3.826, 5.413, 23.346], [5.079, 8.918, 21.765], [2.394, 5.555, 18.442], [7.374, 9.002, 19.19], [2.679, 7.162, 23.764], [6.365, 0.076, 20.142], [2.68, 3.663, 23.764], [5.123, 7.164, 23.721], [1.248, 0.163, 22.229], [3.104, 5.107, 14.207], [10.602, 8.993, 19.569], [1.248, 3.663, 22.226], [3.807, 0.57, 19.789], [2.679, 0.162, 23.769], [1.409, 7.285, 17.341], [9.084, 5.417, 23.328], [3.709, 5.304, 16.528], [0.22, 1.917, 18.255], [10.378, 3.665, 23.697], [8.953, 7.888, 19.595], [10.375, 0.168, 23.697], [5.123, 3.666, 23.722], [6.573, 7.144, 20.076], [5.08, 1.92, 21.765], [3.758, 3.158, 19.427], [5.134, 8.822, 18.274], [3.886, 8.93, 19.795], [1.331, 5.738, 15.897], [2.362, 1.912, 21.95], [0.476, 0.633, 16.685], [1.247, 7.164, 22.226], [9.083, 8.917, 23.329], [7.493, 1.687, 16.94], [7.606, 5.418, 21.949], [5.449, 1.709, 17.429], [1.17, 3.458, 20.137], [7.938, 7.168, 23.763], [6.492, 3.669, 22.247], [10.333, 8.918, 21.741], [7.665, 1.997, 18.852], [1.085, 0.279, 20.176], [3.819, 7.552, 13.233], [3.726, 1.519, 15.868], [4.886, 3.315, 10.975], [6.705, 5.369, 10.517], [4.243, 1.228, 11.627], [8.359, 8.362, 15.036], [7.414, 9.984, 17.14], [7.632, 5.416, 14.684], [9.157, 4.178, 19.546], [5.959, 8.18, 15.641], [1.113, 3.919, 14.965], [5.111, 5.499, 18.053], [0.275, 9.154, 17.278], [2.796, 3.523, 16.387], [3.746, 7.051, 20.302], [6.99, 2.631, 14.924], [6.762, 1.014, 12.538], [1.433, 1.648, 15.167], [7.301, 10.026, 11.772], [6.888, 3.609, 12.577], [10.253, 8.378, 11.411], [7.544, 5.568, 18.879], [4.54, 8.613, 16.617], [7.024, 7.308, 13.655]]}, "run_times": ["melt and quench of 2 cells with the learned potential PET-MAD, 64 runs (167 atoms): 2,063 to 5,557 s each on 4 vCPUs (AMD EPYC, Intel Xeon).", "r²SCAN relaxation, 128 runs (167 atoms): 404 to 10,695 s each on 16 vCPUs (AMD EPYC, Intel Xeon).", "HSE06 single point, 3 runs (167 atoms): 471 to 1,102 s each on 16 vCPUs (AMD EPYC, Intel Xeon)."]}